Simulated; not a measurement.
{"subject": "A step of wet etching: the Si–Si bond of Si(GeH₃)₂(OH)–SiH₃, attacked in water by peracetic acid, as an oxidant, with 3 further water molecules", "context": "The cluster is a free molecule that stands for one site of SiGe, with no lattice to hold it. The etchant is met in mixtures of HF, H₂O₂ and acetic acid. Clusters and etchants are crossed systematically, so this needn't be a workable etch, and one step's rate isn't a film's etch rate.", "cluster_smiles": "O[Si:1]([GeH3])([GeH3])[SiH3:2]", "etchant_smiles": "[OH:3][O:4]C(C)=O", "numbered_atoms": "1 is the centre, 2 leaves it, and 3 or an atom like it attacks, and parts from 4. Protons on N, O, S and halogens are free to move, so the names are of the starting forms.", "total_charge": 0, "method": {"search": "A learned potential (OrbMol-v2), with a correction for the solvent that we fitted to DFT, searched at random for the complexes, intermediates and saddles, with protons passing directly or by way of the other molecules. It kept only paths on which the named etchant breaks the named bond, though a water may bind the centre too, and which leave the cluster's other bonds whole. So an attack by another of the molecules, on another bond or on a capping group may be faster. Most of that search ran on a quicker network that we taught to copy the potential, which then refined the lowest. All structures are closed shells, so no path by way of radicals, or of the solid's own electrons and holes, was searched.", "structures_and_vibrations": "B3LYP-D4 in PySCF, in a C-PCM continuum of water with SMD's radii (but at least 2 Å for metals), then converged the lowest candidates, followed each saddle downhill to both its ends by relaxations in short steps, and gave the vibrations, by differences of its forces. Its basis is def2-SVP on H to F, and def2-TZVP on heavier atoms without the main groups' f functions, with diffuse functions on N, chalcogens and halogens. Every structure, vibration and energy here is from DFT or beyond. ", "energies": "Final energies are single points by PySCF, in the def2-TZVPD basis with density fitting, in SMD's continuum of water at 25 °C, with SMD18's radii for Br and I and at least 2 Å for each metal. Elements past Kr have def2's scalar-relativistic core potentials, and there is no other relativity, no spin–orbit coupling and no counterpoise correction. The second continuum is C-PCM, with 1.2 times the van der Waals radii (1.32 Å for H, and at least 2.4 Å for metals) and no surface tensions. The values in a vacuum are on the same structures. There most ions with two or more negative charges don't bind their last electrons, which only the basis holds in. CCSD(T) is a composite estimate of its basis limit in a vacuum, with ωB97M-V's solvation energy added: Hartree–Fock in quadruple zeta, MP2's correlation extrapolated from triple and quadruple zeta (both by PySCF), and Psi4's DLPNO-CCSD(T) less its local MP2 in triple zeta, with its normal cut-offs, but for a tight one on pairs and looser ones on triples. The bases are jun-cc-pV(n+d)Z for H, B to F and Al to Cl, cc-pwCVnZ for the d block, and aug-cc-pwCVnZ less its highest diffuse shell for the heavier p block, with core potentials from Cu on. The d block's outer cores and the heavier p block's d shells are correlated, and other cores are frozen. On 14 small reactions of ours, the local approximation was 0.014 eV (0.6% of their mean size) from canonical CCSD(T) on average, and at most 0.04 eV (3%), and bound every complex a little too weakly.", "charges_and_bond_orders": "Charges, Wiberg's bond orders (both in intrinsic atomic orbitals) and frontier levels are ωB97M-V's in SMD. Atoms are numbered by their lines in that point's own structure, and angles are in degrees.", "free_energies": "A free energy adds to each method's energy the zero-point and thermal terms of a rigid rotor and harmonic oscillator, with Grimme's free-rotor entropy for soft modes, at 1 mol/L. Each state is the lowest arrangement that was found for it, with no symmetry number or entropy of conformers, so values are for one bond. Changes of conformer and of hydrogen bonds, the moves of protons away from an intermediate's centre or within the reactants' and products' complexes, and a metal's uptake of water are all taken to be fast.", "barriers_and_rates": "The barrier is the largest rise in free energy along the path, from the separate reactants, their complex, or any intermediate that is reached before that rise's top. B3LYP-D4, with estimated thermal terms, judges which minima off the path are so reached. But where such a minimum seemed deep enough to raise the barrier, and its way in lay within about 30 kJ/mol of that top, ωB97M-V at 25 °C settles it for all methods. Every method's barrier is along the path that is lowest by ωB97M-V, which needn't be its own lowest. Rates are Eyring's, with no tunnelling or recrossing. The continuum is that of pure water at 25 °C at every temperature, which is a rough stand-in for a hot or concentrated bath, and its own entropy is counted in the energy. Bringing molecules together costs a gas's entropy here, so a barrier from the separate reactants probably grows too fast with temperature, by roughly 15 kJ/mol in 100 K, and these rates give no reliable activation energy."}, "known_errors": "These calculations missed their check against measurements, in every method. On 31 measured rates of molecules in water, ωB97M-V's barriers are 13 kJ/mol (17%) off on average, which is over a hundredfold in rate. It orders 49 of 53 clearly different pairs of molecules' rates rightly, but its differences are about as far off as the measured ones are large. Against 19 etch rates of Si, Ge and their compounds, each taken as one site's barrier, it's 27 kJ/mol (30%) off, and orders only 16 of 21 clear pairs rightly, so it doesn't predict selectivities. Its 22 activation energies are 30 kJ/mol (51%) too low on average. No molecule tested an oxidation, fluoride's attack on Si, or any bond of Si or Ge but Si–O, and nothing tested HfO₂, ZrO₂, a low-k film or any III–V compound but AlN. For Si–Si and Si–H bonds, ωB97M-V's barriers are 4 kJ/mol (5%) off on average against five etch rates of silicon, in baths with no oxidant. In our oxidations by peroxides, ωB97M-V is on average 14 kJ/mol (about 12% of the barrier) above CCSD(T) at 100 highest saddles whose O–O is over 1.7 Å, by up to 49, but on average level with it at 292 shorter ones. So a barrier with a long O–O is probably too high, and its choice between two mechanisms with unlike O–O lengths is unreliable. The products' complex is the lowest oxidised form that was found, which may lie further steps beyond the last saddle. In our own tests, three new searches in place of the one, with an earlier and less thorough way of following them up, moved 102 barriers by 4 kJ/mol (6%) on average, 13 of them by over 10, and by at most 26. Converging and vibrating the structures again in a triple-zeta basis on every atom moved 21 smaller cases' barriers by 1.2 kJ/mol (1.4%) on average, and by at most 4. The forces leave out the grid's response. Adding it, on a finer grid, moved 34 structures' free energies by 0.3 kJ/mol on average (0.4% of a typical barrier), and by at most 3.", "separate_reactants": {"about": "The zero of every level is the cluster alone at 1 mol/L, and the etchant together with its waters at 1 mol/L, each in the continuum.", "cluster": {"centre": "Si2", "centre's_charge": 0.59, "centre's_neighbours": [{"atoms": "Si2–Si3", "group": "SiH₃, which leaves", "length_ang": 2.346, "bond_order": 0.97, "charge": 0.39}, {"atoms": "Si2–O1", "group": "OH", "length_ang": 1.681, "bond_order": 0.74, "charge": -0.9, "hydrogen_bonds_accepted": 0, "angle_from_the_leaving_atom": 105}, {"atoms": "Si2–Ge4", "group": "GeH₃", "length_ang": 2.4, "bond_order": 0.94, "charge": 0.19, "angle_from_the_leaving_atom": 110}, {"atoms": "Si2–Ge5", "group": "GeH₃", "length_ang": 2.4, "bond_order": 0.94, "charge": 0.19, "angle_from_the_leaving_atom": 110}], "highest_filled_eV": -9.068, "lowest_empty_eV": 0.81}, "etchant_with_its_waters": {"molecules": "C₂H₄O₃ + 3 H₂O", "highest_filled_eV": -11.032}}, "mechanism": "oxidation in several steps", "lowest_path_found": [{"point": "the reactants' complex", "molecules": "Ge₂Si₂H₁₀O + C₂H₄O₃ + 3 H₂O", "free_energy_at_25_C_kJ_per_mol": {"ωB97M-V": 17.4, "PBE0-D3(BJ)": 13.9, "r²SCAN-D4": 16.5, "LC-ωPBE-D3(BJ)": 15.7, "ωB97M-V in C-PCM": 24.5}, "energy_without_thermal_terms_by_ωB97M-V_kJ_per_mol": -40.1, "centre": "Si2", "centre's_charge": 0.57, "centre's_neighbours": [{"atoms": "Si2–Si5", "group": "SiH₃, which leaves", "length_ang": 2.352, "bond_order": 0.96, "charge": 0.37}, {"atoms": "Si2–O1", "group": "OH", "length_ang": 1.678, "bond_order": 0.74, "charge": -0.87, "hydrogen_bonds_accepted": 1, "angle_from_the_leaving_atom": 110}, {"atoms": "Si2–Ge3", "group": "GeH₃", "length_ang": 2.394, "bond_order": 0.97, "charge": 0.22, "angle_from_the_leaving_atom": 110}, {"atoms": "Si2–Ge4", "group": "GeH₃", "length_ang": 2.401, "bond_order": 0.94, "charge": 0.19, "angle_from_the_leaving_atom": 109}], "imaginary_modes_counted_as_real_per_cm": ["27i"]}, {"point": "saddle 1", "what": "Between the two ends of its descents, Si2–O6 forms, H29 moves from O12 to O11 and H30 moves from O6 to O12.", "unstable_mode_per_cm": "81i", "that_mode_mostly_changes": ["Si2–O6"], "free_energy_at_25_C_kJ_per_mol": {"ωB97M-V": 80.7, "PBE0-D3(BJ)": 75.9, "r²SCAN-D4": 65.5, "LC-ωPBE-D3(BJ)": 84.0, "ωB97M-V in C-PCM": 88.2}, "energy_without_thermal_terms_by_ωB97M-V_kJ_per_mol": 19.3, "centre": "Si2", "centre's_charge": 0.69, "centre's_neighbours": [{"atoms": "Si2–Si5", "group": "SiH₃, which leaves", "length_ang": 2.351, "bond_order": 0.94, "charge": 0.36}, {"atoms": "Si2–O1", "group": "OH", "length_ang": 1.694, "bond_order": 0.7, "charge": -0.87, "hydrogen_bonds_accepted": 1, "angle_from_the_leaving_atom": 119}, {"atoms": "Si2–Ge3", "group": "GeH₃", "length_ang": 2.462, "bond_order": 0.83, "charge": 0.08, "angle_from_the_leaving_atom": 100}, {"atoms": "Si2–Ge4", "group": "GeH₃", "length_ang": 2.409, "bond_order": 0.91, "charge": 0.17, "angle_from_the_leaving_atom": 118}, {"atoms": "Si2–O6", "group": "O(O)", "length_ang": 2.182, "bond_order": 0.25, "charge": -0.54, "hydrogen_bonds_accepted": 1, "angle_from_the_leaving_atom": 86}], "other_changing_bonds": [{"atoms": "O11–H29", "length_ang": 1.08, "bond_order": 0.56}, {"atoms": "O12–H29", "length_ang": 1.394, "bond_order": 0.27}]}, {"point": "intermediate 1", "what": "an adduct", "molecules": "Ge₂Si₂C₂H₁₃O₄⁻ + H₃O⁺ + 2 H₂O", "free_energy_at_25_C_kJ_per_mol": {"ωB97M-V": 76.9, "PBE0-D3(BJ)": 73.4, "r²SCAN-D4": 61.3, "LC-ωPBE-D3(BJ)": 83.4, "ωB97M-V in C-PCM": 86.0}, "energy_without_thermal_terms_by_ωB97M-V_kJ_per_mol": 13.3, "centre": "Si2", "centre's_charge": 0.75, "centre's_neighbours": [{"atoms": "Si2–Si5", "group": "SiH₃, which leaves", "length_ang": 2.356, "bond_order": 0.93, "charge": 0.34}, {"atoms": "Si2–O1", "group": "OH", "length_ang": 1.704, "bond_order": 0.68, "charge": -0.87, "hydrogen_bonds_accepted": 1, "angle_from_the_leaving_atom": 120}, {"atoms": "Si2–Ge3", "group": "GeH₃", "length_ang": 2.505, "bond_order": 0.77, "charge": 0.03, "angle_from_the_leaving_atom": 95}, {"atoms": "Si2–Ge4", "group": "GeH₃", "length_ang": 2.416, "bond_order": 0.88, "charge": 0.16, "angle_from_the_leaving_atom": 118}, {"atoms": "Si2–O6", "group": "O(O)", "length_ang": 1.981, "bond_order": 0.35, "charge": -0.52, "hydrogen_bonds_accepted": 1, "angle_from_the_leaving_atom": 91}]}, {"point": "saddle 2", "what": "Between the two ends of its descents, Si5–O6 forms, Si2–Si5 breaks and O6–O7 breaks.", "unstable_mode_per_cm": "408i", "that_mode_mostly_changes": ["O6–O7", "Si5–O6", "Si2–O6"], "free_energy_at_25_C_kJ_per_mol": {"ωB97M-V": 90.9, "PBE0-D3(BJ)": 79.3, "r²SCAN-D4": 55.2, "LC-ωPBE-D3(BJ)": 109.7, "ωB97M-V in C-PCM": 102.3}, "energy_without_thermal_terms_by_ωB97M-V_kJ_per_mol": 28.4, "centre": "Si2", "centre's_charge": 0.84, "centre's_neighbours": [{"atoms": "Si2–Si5", "group": "SiH₃, which leaves", "length_ang": 2.399, "bond_order": 0.8, "charge": 0.36}, {"atoms": "Si2–O1", "group": "OH", "length_ang": 1.708, "bond_order": 0.66, "charge": -0.85, "hydrogen_bonds_accepted": 1, "angle_from_the_leaving_atom": 120}, {"atoms": "Si2–Ge3", "group": "GeH₃", "length_ang": 2.512, "bond_order": 0.74, "charge": 0.04, "angle_from_the_leaving_atom": 91}, {"atoms": "Si2–Ge4", "group": "GeH₃", "length_ang": 2.418, "bond_order": 0.89, "charge": 0.14, "angle_from_the_leaving_atom": 124}, {"atoms": "Si2–O6", "group": "O(O)", "length_ang": 1.824, "bond_order": 0.49, "charge": -0.56, "hydrogen_bonds_accepted": 0, "angle_from_the_leaving_atom": 76}], "other_changing_bonds": [{"atoms": "Si5–O6", "length_ang": 2.638, "bond_order": 0.12}, {"atoms": "O6–O7", "length_ang": 1.589, "bond_order": 0.79}]}, {"point": "the products' complex", "molecules": "Ge₂Si₂H₁₀O₂ + C₂H₄O₂ + 3 H₂O", "free_energy_at_25_C_kJ_per_mol": {"ωB97M-V": -505.5, "PBE0-D3(BJ)": -482.6, "r²SCAN-D4": -490.0, "LC-ωPBE-D3(BJ)": -497.7, "ωB97M-V in C-PCM": -505.2}, "energy_without_thermal_terms_by_ωB97M-V_kJ_per_mol": -569.4, "centre": "Si2", "centre's_charge": 1.11, "centre's_neighbours": [{"atoms": "Si2–Si5", "group": "SiH₃(O), which leaves", "length_ang": 3.143, "bond_order": 0, "charge": 1.02}, {"atoms": "Si2–O1", "group": "OH", "length_ang": 1.652, "bond_order": 0.78, "charge": -0.88, "hydrogen_bonds_accepted": 1}, {"atoms": "Si2–Ge3", "group": "GeH₃", "length_ang": 2.392, "bond_order": 0.93, "charge": 0.18}, {"atoms": "Si2–Ge4", "group": "GeH₃", "length_ang": 2.396, "bond_order": 0.92, "charge": 0.17}, {"atoms": "Si2–O6", "group": "O(Si)", "length_ang": 1.667, "bond_order": 0.69, "charge": -1.0, "hydrogen_bonds_accepted": 1}]}], "barrier": {"at_25_C_kJ_per_mol": {"ωB97M-V": 90.9, "PBE0-D3(BJ)": 79.3, "r²SCAN-D4": 65.5, "LC-ωPBE-D3(BJ)": 109.7, "ωB97M-V in C-PCM": 102.3}, "range_over_the_methods_kJ_per_mol": 44.2, "that_range_as_percent_of_ωB97M-V's_barrier": 49, "by_ωB97M-V_it_runs": "from the separate reactants to saddle 2", "its_parts_by_ωB97M-V_kJ_per_mol": {"energy_in_a_vacuum": 47.8, "the_continuum": -19.4, "zero_point_energy": 3.2, "thermal_enthalpy": -1.9, "minus_T_times_entropy": 61.2}, "the_same_rise_by_the_structures'_B3LYP-D4_kJ_per_mol": 84.3}, "rates": [{"celsius": 25, "barrier_by_ωB97M-V_kJ_per_mol": 90.9, "log10_of_the_rate_per_second_with_1_mol_per_L_of_etchant": {"ωB97M-V": -3.1, "PBE0-D3(BJ)": -1.1, "r²SCAN-D4": 1.3, "LC-ωPBE-D3(BJ)": -6.4, "ωB97M-V in C-PCM": -5.1}, "log10_of_the_dilute_rate_constant_from_the_separate_reactants_by_ωB97M-V_L_per_mol_s": -3.1}, {"celsius": 80, "barrier_by_ωB97M-V_kJ_per_mol": 102.3, "log10_of_the_rate_per_second_with_1_mol_per_L_of_etchant": {"ωB97M-V": -2.3, "PBE0-D3(BJ)": -0.5, "r²SCAN-D4": 1.4, "LC-ωPBE-D3(BJ)": -5.0, "ωB97M-V in C-PCM": -4.0}}], "another_path": {"mechanism": "oxidation in several steps", "points": ["the reactants' complex", "saddle 1", "intermediate 1", {"point": "saddle 3", "what": "Between the two ends of its descents, H30 moves from O12 to O1.", "unstable_mode_per_cm": "209i", "that_mode_mostly_changes": ["O12–H30", "O1–H30"], "free_energy_at_25_C_kJ_per_mol": {"ωB97M-V": 77.5, "PBE0-D3(BJ)": 73.0, "r²SCAN-D4": 62.7, "LC-ωPBE-D3(BJ)": 83.2, "ωB97M-V in C-PCM": 81.1}, "energy_without_thermal_terms_by_ωB97M-V_kJ_per_mol": 22.1, "centre": "Si2", "centre's_charge": 0.71, "centre's_neighbours": [{"atoms": "Si2–Si5", "group": "SiH₃, which leaves", "length_ang": 2.361, "bond_order": 0.91, "charge": 0.35}, {"atoms": "Si2–O1", "group": "OH₂", "length_ang": 1.77, "bond_order": 0.57, "charge": -0.73, "hydrogen_bonds_accepted": 0, "angle_from_the_leaving_atom": 120}, {"atoms": "Si2–Ge3", "group": "GeH₃", "length_ang": 2.507, "bond_order": 0.78, "charge": 0.04, "angle_from_the_leaving_atom": 93}, {"atoms": "Si2–Ge4", "group": "GeH₃", "length_ang": 2.404, "bond_order": 0.93, "charge": 0.2, "angle_from_the_leaving_atom": 123}, {"atoms": "Si2–O6", "group": "O(O)", "length_ang": 1.932, "bond_order": 0.39, "charge": -0.53, "hydrogen_bonds_accepted": 1, "angle_from_the_leaving_atom": 84}], "other_changing_bonds": [{"atoms": "O1–H30", "length_ang": 1.132, "bond_order": 0.49}, {"atoms": "O12–H30", "length_ang": 1.298, "bond_order": 0.34}], "other_imaginary_modes_counted_as_real_per_cm": ["9i"]}, {"point": "intermediate 2", "what": "an adduct", "molecules": "Ge₂Si₂C₂H₁₄O₄ + 3 H₂O", "free_energy_at_25_C_kJ_per_mol": {"ωB97M-V": 73.0, "PBE0-D3(BJ)": 74.0, "r²SCAN-D4": 61.7, "LC-ωPBE-D3(BJ)": 80.8, "ωB97M-V in C-PCM": 79.5}, "energy_without_thermal_terms_by_ωB97M-V_kJ_per_mol": 17.3, "centre": "Si2", "centre's_charge": 0.75, "centre's_neighbours": [{"atoms": "Si2–Si5", "group": "SiH₃, which leaves", "length_ang": 2.355, "bond_order": 0.93, "charge": 0.33}, {"atoms": "Si2–O1", "group": "OH₂", "length_ang": 1.778, "bond_order": 0.55, "charge": -0.71, "hydrogen_bonds_accepted": 0, "angle_from_the_leaving_atom": 117}, {"atoms": "Si2–Ge3", "group": "GeH₃", "length_ang": 2.522, "bond_order": 0.77, "charge": 0.02, "angle_from_the_leaving_atom": 93}, {"atoms": "Si2–Ge4", "group": "GeH₃", "length_ang": 2.421, "bond_order": 0.89, "charge": 0.18, "angle_from_the_leaving_atom": 122}, {"atoms": "Si2–O6", "group": "O(O)", "length_ang": 1.847, "bond_order": 0.43, "charge": -0.53, "hydrogen_bonds_accepted": 1, "angle_from_the_leaving_atom": 94}]}, {"point": "saddle 4", "what": "Between the two ends of its descents, Si5–O6 forms, Si2–Si5 breaks, O6–O7 breaks and H14 moves from O1 to O10.", "unstable_mode_per_cm": "416i", "that_mode_mostly_changes": ["O6–O7", "Si5–O6", "Si2–O6"], "free_energy_at_25_C_kJ_per_mol": {"ωB97M-V": 91.3, "PBE0-D3(BJ)": 78.6, "r²SCAN-D4": 52.9, "LC-ωPBE-D3(BJ)": 106.8, "ωB97M-V in C-PCM": 95.5}, "energy_without_thermal_terms_by_ωB97M-V_kJ_per_mol": 38.2, "centre": "Si2", "centre's_charge": 0.76, "centre's_neighbours": [{"atoms": "Si2–Si5", "group": "SiH₃, which leaves", "length_ang": 2.401, "bond_order": 0.8, "charge": 0.36}, {"atoms": "Si2–O1", "group": "OH₂", "length_ang": 1.771, "bond_order": 0.57, "charge": -0.72, "hydrogen_bonds_accepted": 0, "angle_from_the_leaving_atom": 122}, {"atoms": "Si2–Ge3", "group": "GeH₃", "length_ang": 2.499, "bond_order": 0.78, "charge": 0.06, "angle_from_the_leaving_atom": 91}, {"atoms": "Si2–Ge4", "group": "GeH₃", "length_ang": 2.406, "bond_order": 0.93, "charge": 0.19, "angle_from_the_leaving_atom": 125}, {"atoms": "Si2–O6", "group": "O(O)", "length_ang": 1.829, "bond_order": 0.48, "charge": -0.54, "hydrogen_bonds_accepted": 1, "angle_from_the_leaving_atom": 77}], "other_changing_bonds": [{"atoms": "Si5–O6", "length_ang": 2.659, "bond_order": 0.11}, {"atoms": "O6–O7", "length_ang": 1.593, "bond_order": 0.79}, {"atoms": "O10–H14", "length_ang": 1.57, "bond_order": 0.15}]}, "the products' complex"], "barrier_at_25_C_kJ_per_mol": {"ωB97M-V": 91.3, "PBE0-D3(BJ)": 78.6, "r²SCAN-D4": 65.5, "LC-ωPBE-D3(BJ)": 106.8, "ωB97M-V in C-PCM": 95.5}}, "net_reaction": {"about": "That bond's reaction with the neutral reagent, between separate molecules in the continuum with no explicit water, each at 1 mol/L but for water, which is pure. The path's own products may differ from these, as by taking up water. Against eight measured equilibria, ωB97M-V's net reactions are 28 kJ/mol (109%) too favourable for the four in which HF replaces a borate's OH, and 6 (47%) off on average for the rest.", "smiles": "CC(=O)OO + O[Si]([SiH3])([GeH3])[GeH3] >> CC(=O)O + O[Si]([GeH3])([GeH3])O[SiH3]", "free_energy_at_25_C_kJ_per_mol": {"ωB97M-V": -522.5, "PBE0-D3(BJ)": -491.8, "r²SCAN-D4": -499.3, "LC-ωPBE-D3(BJ)": -512.0, "CCSD(T)": -527.4, "ωB97M-V in C-PCM": -522.7}, "energy_without_thermal_terms_by_ωB97M-V_kJ_per_mol": -529.5}, "other_saddles_or_held_points": {"about": "These are the structures' own B3LYP-D4 energies, with no thermal terms, above the reactants' complex. None is on the paths above.", "list": [{"between": ["the reactants' complex", "the products' complex"], "is_a_saddle": true, "energy_kJ_per_mol": 70.8, "changing_bonds_ang": ["Si–Si 2.43", "Si–O 2.74", "Si–O 2.04", "O–O 1.66", "O–H 1.04", "O–H 1.53"]}, {"between": ["the reactants' complex", "intermediate 2"], "is_a_saddle": true, "energy_kJ_per_mol": 79.7, "changing_bonds_ang": ["O–H 1.08", "Si–O 2.30", "O–H 1.39"]}]}, "starts_in_the_search": 8004, "series": ["Si(OH)–SiH₃, with SiH₃ or GeH₃ on the centre, in which what changes is the number of GeH₃ groups on the centre", "Si(GeH₃)₂(OH)–SiH₃ with each etchant"], "structures_ang": {"the separate cluster": ["O -1.210 1.393 1.135", "Si -0.273 0.333 0.229", "Si 0.037 1.386 -1.844", "Ge -1.386 -1.772 -0.071", "Ge 1.848 -0.059 1.283", "H -1.451 1.127 2.036", "H 0.862 0.504 -2.712", "H 0.740 2.688 -1.684", "H -1.265 1.635 -2.519", "H -1.662 -2.449 1.289", "H -2.736 -1.600 -0.801", "H -0.504 -2.723 -0.908", "H 2.630 1.258 1.482", "H 1.662 -0.716 2.669", "H 2.707 -1.005 0.417"], "the reactants' complex": ["O -1.665 -0.515 -0.093", "Si -1.284 0.574 -1.313", "Ge -0.936 -0.711 -3.303", "Ge 0.723 1.786 -0.798", "Si -3.053 2.094 -1.617", "O -0.775 -2.963 -0.014", "O 0.526 -2.728 -0.559", "C 1.405 -2.220 0.334", "C 2.763 -2.087 -0.281", "O 1.098 -1.935 1.473", "O -1.803 0.399 2.357", "O 2.480 -0.020 2.938", "O 0.423 1.787 3.042", "H -2.549 1.009 2.466", "H 0.469 -1.345 -3.339", "H -1.983 -1.840 -3.416", "H -1.078 0.206 -4.536", "H 1.780 0.867 -0.156", "H 0.460 2.962 0.169", "H 1.320 2.379 -2.094", "H -4.297 1.404 -2.057", "H -3.347 2.817 -0.350", "H -2.677 3.095 -2.652", "H -1.183 -2.036 -0.044", "H 3.206 -1.136 0.045", "H 2.724 -2.140 -1.376", "H 3.387 -2.912 0.101", "H 1.188 1.158 3.020", "H -0.996 0.926 2.603", "H 2.075 -0.772 2.451", "H -1.726 -0.158 0.848", "H 0.611 2.432 2.343", "H 2.713 -0.377 3.808"], "saddle 1": ["O 1.155 0.723 0.158", "Si -0.411 1.077 0.701", "Ge 0.059 3.493 0.785", "Ge -2.209 1.216 -0.896", "Si -0.950 0.700 2.958", "O -0.801 -1.051 0.417", "O -0.305 -2.041 1.352", "C 0.955 -2.429 1.156", "C 1.357 -3.516 2.107", "O 1.684 -1.947 0.299", "O 0.593 -0.486 -3.560", "O -0.674 -1.960 -2.031", "O 1.610 1.480 -2.371", "H 1.010 0.345 -3.066", "H -1.139 4.357 1.272", "H 1.229 3.870 1.741", "H 0.463 4.116 -0.585", "H -3.086 -0.036 -1.118", "H -1.650 1.636 -2.276", "H -3.155 2.355 -0.441", "H 0.229 0.143 3.679", "H -1.307 1.979 3.635", "H -2.085 -0.241 3.152", "H 1.342 -0.243 0.085", "H 0.566 -3.743 2.832", "H 2.274 -3.203 2.629", "H 1.592 -4.417 1.519", "H 1.324 -1.010 -3.931", "H 0.046 -1.111 -2.871", "H -0.704 -1.628 -1.075", "H -1.598 -1.995 -2.324", "H 1.488 1.277 -1.403", "H 1.096 2.288 -2.530"], "intermediate 1": ["O 1.176 0.628 0.175", "Si -0.446 0.878 0.633", "Ge -0.012 3.344 0.689", "Ge -2.209 1.097 -1.004", "Si -1.071 0.735 2.900", "O -0.784 -1.056 0.371", "O -0.339 -1.974 1.412", "C 0.909 -2.440 1.275", "C 1.222 -3.474 2.314", "O 1.678 -2.064 0.404", "O 0.191 -0.086 -3.573", "O -0.330 -2.034 -2.096", "O 1.633 1.520 -2.312", "H 0.804 0.610 -3.060", "H 0.964 3.818 1.814", "H 0.631 3.921 -0.614", "H -1.272 4.240 0.903", "H -2.751 -0.181 -1.686", "H -1.781 2.067 -2.131", "H -3.413 1.767 -0.294", "H 0.135 0.555 3.760", "H -1.704 2.017 3.318", "H -2.023 -0.359 3.238", "H 1.417 -0.323 0.100", "H 0.440 -3.538 3.080", "H 2.191 -3.231 2.772", "H 1.317 -4.446 1.806", "H 0.678 -0.405 -4.353", "H -0.008 -0.918 -2.943", "H -0.487 -1.707 -1.166", "H 0.441 -2.620 -2.031", "H 1.534 1.238 -1.360", "H 1.272 2.421 -2.342"], "saddle 2": ["O 0.629 0.891 0.750", "Si -1.060 0.971 0.509", "Ge -1.451 0.476 2.940", "Ge -2.108 -1.044 -0.317", "Si -2.203 3.070 0.716", "O -0.918 1.718 -1.150", "O -0.438 0.849 -2.390", "C 0.857 0.665 -2.509", "C 1.212 -0.144 -3.726", "O 1.699 1.073 -1.705", "O 3.340 -1.052 -0.752", "O 0.349 -3.027 1.754", "O 2.026 -1.085 1.470", "H 1.118 1.117 -0.078", "H -2.942 0.549 3.389", "H -0.695 1.376 3.967", "H -1.028 -0.976 3.337", "H -1.052 -2.057 -0.832", "H -3.082 -0.803 -1.499", "H -2.912 -1.791 0.777", "H -1.633 3.762 1.908", "H -2.258 4.066 -0.387", "H -3.611 2.706 1.049", "H 1.408 -1.895 1.547", "H 0.372 -0.233 -4.425", "H 1.509 -1.148 -3.383", "H 2.078 0.321 -4.219", "H 2.931 -0.268 -1.178", "H 4.281 -0.835 -0.661", "H -0.343 -2.607 2.296", "H -0.086 -3.207 0.904", "H 1.413 -0.272 1.272", "H 2.596 -1.168 0.626"], "the products' complex": ["O -0.962 0.910 -0.008", "Si -1.305 -0.587 0.600", "Ge -3.689 -0.767 0.691", "Ge -0.186 -0.921 2.693", "Si -0.834 -3.303 -0.910", "O -0.705 -1.706 -0.481", "O 2.919 0.417 0.253", "C 2.449 1.424 0.952", "C 3.329 1.848 2.090", "O 1.365 1.964 0.712", "O 0.756 1.512 -3.455", "O -1.794 1.704 -2.496", "O 1.563 -0.452 -1.744", "H -0.059 1.292 0.164", "H -4.259 0.250 1.700", "H -4.314 -0.490 -0.692", "H -4.108 -2.181 1.140", "H -0.511 0.216 3.682", "H 1.343 -0.980 2.501", "H -0.640 -2.253 3.329", "H -0.256 -4.156 0.155", "H -2.261 -3.649 -1.106", "H -0.081 -3.479 -2.171", "H 2.309 0.129 -0.523", "H 4.385 1.853 1.787", "H 3.216 1.106 2.898", "H 3.026 2.833 2.466", "H 1.225 2.340 -3.273", "H -0.176 1.675 -3.164", "H -1.567 1.465 -1.566", "H -2.191 2.586 -2.443", "H 1.272 0.267 -2.363", "H 0.741 -0.866 -1.417"], "saddle 3": ["O -0.689 1.018 -0.004", "Si -0.857 -0.690 0.429", "Ge -3.330 -0.494 0.067", "Ge -1.035 -1.195 2.773", "Si -0.629 -2.361 -1.224", "O 1.073 -0.767 0.485", "O 1.793 -0.277 1.657", "C 2.093 1.025 1.641", "C 2.980 1.398 2.788", "O 1.691 1.800 0.784", "O 0.432 0.542 -3.636", "O -1.409 1.746 -2.206", "O 2.404 -0.052 -1.844", "H 0.232 1.381 0.145", "H -4.044 0.419 1.109", "H -3.789 0.075 -1.313", "H -4.075 -1.857 0.182", "H -0.968 0.104 3.609", "H 0.063 -2.145 3.299", "H -2.405 -1.848 3.065", "H -1.329 -1.920 -2.460", "H 0.739 -2.804 -1.602", "H -1.365 -3.545 -0.697", "H 1.970 -0.287 -0.989", "H 3.986 1.592 2.383", "H 3.038 0.600 3.537", "H 2.606 2.329 3.238", "H 1.170 0.338 -3.003", "H -2.273 1.345 -2.402", "H -1.061 1.371 -1.013", "H -0.741 1.304 -2.821", "H 2.898 0.759 -1.649", "H 0.831 1.093 -4.327"], "intermediate 2": ["O 0.234 1.235 -0.502", "Si -0.960 -0.080 -0.449", "Ge -2.300 1.045 -2.266", "Ge -2.826 -0.029 1.093", "Si -0.512 -1.968 -1.783", "O -0.038 -0.719 1.019", "O 1.346 -1.061 0.698", "C 1.750 -2.195 1.302", "C 3.157 -2.530 0.897", "O 1.054 -2.845 2.054", "O 1.685 2.065 1.384", "O 0.458 0.660 3.340", "O 0.483 3.112 -2.248", "H 0.856 1.518 0.291", "H -1.653 1.047 -3.685", "H -3.663 0.322 -2.479", "H -2.687 2.535 -2.023", "H -4.014 -0.780 0.448", "H -3.281 1.437 1.290", "H -2.602 -0.636 2.497", "H -1.761 -2.349 -2.500", "H 0.496 -1.622 -2.826", "H -0.014 -3.171 -1.061", "H -0.327 3.639 -2.349", "H 3.649 -1.698 0.378", "H 3.113 -3.403 0.225", "H 3.726 -2.816 1.793", "H 2.598 1.746 1.315", "H 1.315 1.640 2.203", "H 0.129 0.100 2.599", "H -0.331 1.090 3.704", "H 0.267 1.954 -1.222", "H 0.655 2.754 -3.135"], "saddle 4": ["O -0.715 1.067 0.113", "Si -0.868 -0.661 0.473", "Ge -3.302 -0.593 -0.092", "Ge -1.141 -1.088 2.825", "Si -0.470 -2.333 -1.203", "O 0.951 -0.854 0.490", "O 1.876 -0.285 1.654", "C 2.160 0.999 1.601", "C 3.202 1.395 2.609", "O 1.647 1.797 0.816", "O 0.388 0.750 -3.611", "O -1.442 1.912 -2.082", "O 2.325 -0.002 -1.823", "H 0.217 1.424 0.284", "H -4.086 0.358 0.859", "H -3.679 -0.131 -1.530", "H -3.978 -1.981 0.079", "H -0.971 0.224 3.625", "H -0.114 -2.102 3.376", "H -2.554 -1.629 3.136", "H -1.110 -1.850 -2.457", "H 0.894 -2.816 -1.535", "H -1.258 -3.494 -0.704", "H 1.878 -0.297 -0.999", "H 4.137 1.591 2.059", "H 3.378 0.606 3.351", "H 2.887 2.327 3.099", "H 0.056 -0.064 -4.021", "H -2.319 1.552 -2.295", "H -1.072 1.451 -0.837", "H -0.800 1.470 -2.715", "H 2.790 0.809 -1.567", "H 1.092 0.450 -2.978"]}, "run_times": ["search by a learned potential (OrbMol-v2) plus a model of solvation (33 atoms): 743 s on 32 vCPUs (AMD EPYC).", "convergence of saddles, with the descents to their ends, by B3LYP-D4 in C-PCM water, in PySCF, 6 runs (33 atoms): 1,252 to 3,131 s each on 16 vCPUs (AMD EPYC, Intel Xeon).", "relaxation of the lowest candidates by B3LYP-D4 in C-PCM water, in PySCF, 5 runs (33 atoms): 100 to 1,027 s each on 16 vCPUs (AMD EPYC, Intel Xeon).", "vibrations by B3LYP-D4 in C-PCM water, in PySCF, 8 runs (33 atoms): 912 to 1,856 s each on 32 vCPUs (AMD EPYC, Intel Xeon).", "def2-TZVPD single points in PySCF, in four functionals in SMD water, and in ωB97M-V also in C-PCM and a vacuum, 10 runs (33 atoms): 927 to 1,886 s each on 8 vCPUs (AMD EPYC, Intel Xeon).", "search by a learned potential (OrbMol-v2) plus a model of solvation, 3 runs (15 to 18 atoms): 99 to 634 s each on 16 vCPUs (AMD EPYC).", "relaxation of the lowest candidates by B3LYP-D4 in C-PCM water, in PySCF, 2 runs (15 to 16 atoms): 201 to 229 s each on 8 vCPUs (AMD EPYC, Intel Xeon).", "vibrations by B3LYP-D4 in C-PCM water, in PySCF, 3 runs (15 to 18 atoms): 179 to 214 s each on 16 vCPUs (AMD EPYC).", "relaxation of the lowest candidates by B3LYP-D4 in C-PCM water, in PySCF, 3 runs (8 to 18 atoms): 30 to 246 s each on 4 vCPUs (AMD EPYC).", "search by a learned potential (OrbMol-v2) plus a model of solvation, 2 runs (8 to 9 atoms): 22 to 279 s each on 4 vCPUs (AMD EPYC).", "vibrations by B3LYP-D4 in C-PCM water, in PySCF, 2 runs (8 to 9 atoms): 50 to 58 s each on 4 vCPUs (AMD EPYC).", "def2-TZVPD single points in PySCF, in four functionals in SMD water, and in ωB97M-V also in C-PCM and a vacuum, 5 runs (8 to 18 atoms): 44 to 353 s each on 4 vCPUs (AMD EPYC)."]}